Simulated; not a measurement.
{"formula": "CaCoZnP", "space_group": "P4/nmm", "property": "plasma frequency and Fermi velocity", "method": {"name": "r²SCAN", "program": "The DFT code and BoltzTraP2 26.3.1", "known_error": "In our tests on 28 metals, its plasma frequencies missed the measured ones by 13% in the median and were mostly too high, most of all in the magnets Fe and FeSn, at 1.7 and 2.6 times the measured."}, "notes": ["BoltzTraP2 interpolated the bands from 889 irreducible k-points. The sums over the Fermi surface are at 300 K, without spin–orbit coupling. The plasma frequency is Drude's, unscreened. All electrons are taken to have one mean free path λ, which isn't calculated. Correlations that make electrons heavier are left out.", "These are the figures of the magnetic order that is given, and can change much with that order.", "The remaining notes are on the crystal's structure and ground state.", "r²SCAN puts the magnetic metals Cr, Fe and Co too low in energy beside many of their compounds, so one that has been made can seem unstable, most of all where that element is among its competing phases.", "r²SCAN can give a metal moments that are too large, or that the real one lacks, and can choose the wrong order."], "caution": "The crystal's structure or ground state is in some doubt; see the notes after the results.", "structure": {"origin_choice": 2, "cell": {"a": 3.723, "c": 10.511}, "sites": [["Ca", "2c", 0.25, 0.25, 0.2403], ["Co", "2a", 0.75, 0.25, 0], ["Zn", "2b", 0.75, 0.25, 0.5], ["P", "2c", 0.25, 0.25, 0.8886]], "relaxed_in": "r²SCAN", "starting_structure": "a calculated one from the Alexandria database"}, "values": {"plasma_frequency_eV": 5.13, "rms_fermi_velocity_1e5_m_per_s": 6.55, "resistivity_times_mean_free_path_1e-16_ohm_m2": 14.3, "lowest_plasma_frequency_eV": 2.33, "highest_plasma_frequency_eV": 6.06, "resistivity_times_mean_free_path_along_best_axis_1e-16_ohm_m2": 10.7, "resistivity_times_mean_free_path_along_worst_axis_1e-16_ohm_m2": 44.1, "spin_polarisation_of_current_percent": 11}, "ground_state": {"method": "r²SCAN", "program": "dft", "energy_above_hull_meV_per_atom": 140, "magnetic_order": "ferromagnetic", "kind_of_order_is_decided_in_this_method": false}, "notes_on_the_results": {"notes": ["The plasma frequency is 6.06 eV in the ab plane and 2.33 along c, with a root mean square of 5.13.", "The resistivity times λ is 10.7 × 10⁻¹⁶ Ω m² in the ab plane and 44.1 along c, with a harmonic mean of 14.3.", "The mean plasma frequency is 3.81 eV for the majority spin and 3.43 eV for the minority spin, which add in squares. In these sums the two spins have 0.28 and 0.14 states per eV and atom, with root-mean-square velocities of 5.98 and 7.54 × 10⁵ m/s. With one relaxation time, the current's spin polarisation is 11%, in favour of the majority spin.", "The remaining notes are on the crystal's structure and ground state.", "The magnetic order is undecided, since the lowest states are too close to rank with confidence."]}, "run_times": {"this_property": ["r²SCAN single point with band energies, 7 runs (8 atoms, 800 k-points, spin-polarised): from 14 s (bands at 140 k-points) to 33 s (bands at 889 k-points) on 16 vCPUs, summing to 2.5 min.", "BoltzTraP2, band interpolation and Boltzmann transport, 4 runs (8 atoms, 11 bands): from 10 s (355 irreducible k-points) to 24 s (889 irreducible k-points) on 4 vCPUs (AMD EPYC), summing to 62 s.", "Together these used 43 vCPU-minutes."]}}